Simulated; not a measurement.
{"formula": "AgInSnSe4", "space_group": "I-4", "property": "phonon spectrum", "method": {"name": "harmonic phonons by finite displacements in r²SCAN+rVV10", "program": "The DFT code for the forces and phonopy 4.13 for the interpolation, with our own scripts for the force constants and sums", "known_error": "In our tests of r²SCAN on insulators without moments, the highest optical frequency at Γ, without any longitudinal shift, was typically 1.3% from the measured one (91 crystals) and the entropy at 298 K 1.2% (62), with nine in ten within about 6 and 4%, but one soft polar mode was 30% too low."}, "notes": ["The force constants are from frozen waves at 4 distinct wavevectors, on a superlattice that is at least 11 Å across.", "The LO–TO splitting is from Born charges and ε∞ found by perturbation theory with r²SCAN.", "The optical frequencies at Γ are without the shift of the longitudinal modes.", "The sums over the modes are given whether or not the crystal survives to each temperature, and leave out anharmonicity and thermal expansion.", "An instability between the calculated wavevectors could be missed, as could a weak one to a uniform strain.", "The Debye temperature is that of a Debye spectrum with the same mean frequency, and can lie far from the usual one, which rests on the sound waves.", "The dispersion's lines are in the reciprocal axes of the conventional cell, and run from Γ up to the wave that doubles the primitive cell. A point with * is interpolated, which is least sure for the lowest branches, and can make a real mode imaginary. At ζ = 0 the longitudinal modes have their shift for that direction.", "Wavevectors q are in the reciprocal axes of the conventional cell.", "The values leave out spin–orbit coupling.", "The remaining notes are on the crystal's structure and ground state.", "r²SCAN+rVV10 puts Cu's and Ag's filled d levels too high, so such a compound's gap is typically 0.6 to 1.1 eV too narrow, and can close."], "structure": {"cell": {"a": 5.866, "c": 11.311}, "sites": [["Ag", "2a", 0, 0, 0], ["In", "2c", 0, 0.5, 0.25], ["Sn", "2b", 0, 0, 0.5], ["Se", "8g", 0.218, 0.2672, 0.6374]], "relaxed_in": "r²SCAN+rVV10", "starting_structure": "a calculated one from the Materials Project"}, "values": {"has_imaginary_modes": false, "highest_frequency_cm-1": 249, "optical_frequencies_at_gamma_cm-1": [44, 44, 58, 79, 79, 95, 126, 136, 136, 147, 167, 185, 195, 206, 206, 226, 226, 239], "highest_longitudinal_frequency_at_gamma_cm-1": 249, "frequencies_at_zone_boundary_cm-1": {"q = (1/2, 0, 1/2)": [32, 41, 44, 50, 54, 59, 75, 79, 89, 123, 131, 138, 148, 168, 182, 189, 211, 215, 232, 235, 240], "q = (1/2, 1/2, 0)": [34, 35, 39, 41, 44, 52, 73, 74, 98, 133, 135, 136, 143, 173, 187, 190, 206, 214, 224, 235, 241], "q = (0, 0, 1)": [36, 36, 47, 47, 50, 69, 69, 73, 75, 125, 136, 136, 144, 171, 187, 201, 208, 208, 230, 230, 249]}, "dispersion_cm-1": {"(ζ, 0, 0)": {"ζ = 0": [0, 0, 0, 44, 44, 58, 79, 79, 95, 126, 136, 140, 147, 167, 185, 195, 206, 215, 226, 238, 239], "ζ = 1/4*": [24, 26, 37, 44, 48, 56, 75, 79, 95, 123, 132, 140, 148, 167, 183, 191, 209, 215, 228, 237, 239], "ζ = 1/2*": [36, 42, 44, 46, 55, 61, 72, 78, 91, 123, 131, 138, 148, 168, 182, 189, 211, 215, 232, 235, 239], "ζ = 3/4*": [37, 42, 45, 49, 51, 62, 71, 75, 85, 125, 134, 137, 145, 170, 184, 195, 210, 212, 231, 234, 244], "ζ = 1": [36, 36, 47, 47, 50, 69, 69, 73, 75, 125, 136, 136, 144, 171, 187, 201, 208, 208, 230, 230, 249]}, "(ζ, ζ, 0)": {"ζ = 0": [0, 0, 0, 44, 44, 58, 79, 79, 95, 126, 136, 140, 147, 167, 185, 195, 206, 215, 226, 238, 239], "ζ = 1/8*": [15, 20, 29, 44, 46, 57, 77, 78, 95, 124, 134, 138, 149, 167, 185, 193, 207, 215, 226, 238, 238], "ζ = 1/4*": [26, 37, 43, 44, 51, 54, 73, 75, 95, 124, 133, 137, 151, 168, 185, 190, 208, 215, 227, 236, 239], "ζ = 3/8*": [33, 39, 41, 43, 48, 53, 71, 74, 97, 129, 133, 136, 147, 171, 187, 189, 208, 214, 226, 235, 241], "ζ = 1/2": [34, 35, 39, 41, 44, 52, 73, 74, 98, 133, 135, 136, 143, 173, 187, 190, 206, 214, 224, 235, 241]}, "(0, 0, ζ)": {"ζ = 0": [0, 0, 0, 44, 44, 59, 79, 79, 99, 126, 136, 136, 152, 167, 195, 198, 206, 206, 226, 226, 249], "ζ = 1/4*": [14, 14, 23, 44, 44, 59, 78, 78, 96, 126, 136, 136, 150, 167, 194, 199, 207, 207, 226, 226, 249], "ζ = 1/2*": [25, 25, 43, 46, 46, 58, 74, 74, 90, 126, 136, 136, 147, 169, 191, 200, 208, 208, 228, 228, 249], "ζ = 3/4*": [34, 34, 47, 47, 50, 65, 70, 70, 82, 126, 136, 136, 145, 171, 188, 201, 208, 208, 230, 230, 249], "ζ = 1": [36, 36, 47, 47, 50, 69, 69, 73, 75, 125, 136, 136, 144, 171, 187, 201, 208, 208, 230, 230, 249]}}, "density_of_states": {"bin_width_cm-1": 20, "percent_of_modes": [0, 9, 19, 10, 5, 0, 14, 5, 5, 10, 10, 10, 4]}, "mean_frequency_cm-1": 130, "mean_frequency_by_element_cm-1": {"Ag": 75, "In": 121, "Sn": 143, "Se": 142}, "debye_temperature_of_the_mean_frequency_K": 249, "widest_gap_cm-1": 19, "branch_groups": [{"branches": 9, "range_cm-1": [0, 103], "kinetic_energy_percent": {"Se": 41, "Ag": 23, "In": 19, "Sn": 17}}, {"branches": 4, "range_cm-1": [122, 152], "kinetic_energy_percent": {"Se": 72, "Ag": 23}}, {"branches": 1, "range_cm-1": [167, 174], "kinetic_energy_percent": {"Se": 95}}, {"branches": 4, "range_cm-1": [182, 216], "kinetic_energy_percent": {"Se": 71, "In": 28}}, {"branches": 3, "range_cm-1": [224, 249], "kinetic_energy_percent": {"Se": 55, "Sn": 44}}], "zero_point_energy_meV_per_atom": 24.1, "vibrational_free_energy_meV_per_atom": {"50 K": 23, "100 K": 16, "200 K": -11, "298 K": -50, "600 K": -211, "1000 K": -485}, "vibrational_entropy_J_per_K_mol_atoms": {"50 K": 8.1, "100 K": 18.3, "200 K": 32.7, "298 K": 42.1, "600 K": 59.1, "1000 K": 71.8}, "isochoric_heat_capacity_J_per_K_mol_atoms": {"50 K": 11.0, "100 K": 18.3, "200 K": 22.8, "298 K": 23.9, "600 K": 24.7, "1000 K": 24.8}, "isochoric_specific_heat_at_298_K_J_per_g_K": 0.255, "mean_on_site_force_constant_N_per_m": {"Ag": 48, "In": 134, "Sn": 193, "Se": 114}, "rms_displacement_along_one_axis_at_298_K_Å": {"Ag": 0.167, "In": 0.128, "Sn": 0.114, "Se": 0.126}, "rms_displacement_along_one_axis_at_0_K_Å": {"Ag": 0.054, "In": 0.044, "Sn": 0.04, "Se": 0.047}, "rms_displacement_by_axis_at_298_K_Å": {"Ag": {"c": 0.167, "perpendicular to c": 0.167}, "In": {"c": 0.12, "perpendicular to c": 0.132}, "Sn": {"c": 0.112, "perpendicular to c": 0.115}, "Se": {"c": 0.127, "perpendicular to c": 0.125}}}, "ground_state": {"method": "r²SCAN+rVV10", "program": "dft", "energy_above_hull_meV_per_atom": 6, "magnetic_order": "none"}, "notes_on_the_results": {"notes": ["The zone's boundary is listed only where a wave doubles the cell. The softest mode there has 40% of its kinetic energy on Se, 24% on Ag, 21% on In and 15% on Sn."]}, "run_times": {"this_property": ["r²SCAN+rVV10 single point, 13 runs (7 atoms, 128 k-points): 12 to 22 s each on 4 vCPUs (AMD EPYC), summing to 4.3 min.", "r²SCAN+rVV10 single point, 38 runs (14 atoms, 64 k-points): 11 to 35 s each on 16 vCPUs, summing to 11 min.", "r²SCAN DFPT permittivity and Born charges with their ground state (7 atoms, 128 k-points, 432-point k-mesh for the density and further k-points of its own for the field's response): 3.4 min on 4 vCPUs (AMD EPYC 9R45).", "phonopy, phonon spectrum and thermal properties from given force constants (7 atoms): 3 s on 4 vCPUs (AMD EPYC).", "phonopy, phonon density of states from given force constants (7 atoms): 2 s on 4 vCPUs (AMD EPYC).", "phonopy, phonon dispersion from given force constants (7 atoms): 1 s on 4 vCPUs (AMD EPYC).", "Together these used 3.5 vCPU-hours."]}}